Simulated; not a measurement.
{"material": "amorphous SiO₂/largely crystalline HfO₂ with an oxide layer of 75% Ac and 25% Sr", "family": "dipole layers between amorphous silica and largely crystalline hafnia", "design": {"dopant": "Ac", "codopant": "Sr", "share": 25}, "added_cations_1e14_per_cm2": {"Ac": 5.44, "Sr": 1.81}, "method": "Learned potentials made this structure. NEP89 quenched the two films, and PET-MAD relaxed them, and then, with every mass set to 25 u, melted the middle of the stack at 5000 K, held it at 3200 K for 4.5 ps, cooled it to 1400 K in 9 ps and then to 100 K, and relaxed it. r²SCAN at 500 eV (PAW, Γ point, dipole correction) then relaxed it for up to 12 steps, towards 0.12 eV/Å. Atoms tagged 0 stayed where the potentials put them, and those tagged 2 moved as one body. The undoped stacks' and crystalline oxides' values were calculated beforehand in the DFT code, with the same PAW files. A threshold shift is the vacuum step of a blank, which is the same stack with a layer of HfO₂, less this stack's.", "check_against_measurements": "This method missed its check: for six elements, differences between mean shifts were 0.32 V off, where 0.25 was allowed and predicting no change gives 0.44. That supports a large change's direction, and not its size. The other quantities are unchecked. No measured shift was compared for Ac. Measured with Sr alone, in other stacks: the most negative of five caps of unknown dose (Kirsch et al., Applied Physics Letters, 2008), whose shifts were 0.25 to 0.6 V in size (Sivasubramani et al., VLSI Symposium 2007).", "limits": "There is no silicon channel, gate metal or fixed charge, and the layer was put at the interface by hand. The potentials have no explicit long-range electrostatics. PET-MAD's energies favour large dipoles more than r²SCAN's do, so it probably exaggerates differences between layers. The slab's free faces can set its gap. The melt's height is fixed by an assumed volume for each oxide, which the added thickness mostly repeats.", "note": "This is one small glass. Its step scatters from glass to glass by 0.6 to 1.2 V, depending on the layer, so only the mean of many is a prediction. A state's shares are as the DFT code divides it among the atoms, and another division would give other shares.", "zero_of_the_shifts": "The blank only adds HfO₂ to HfO₂, which should shift nothing, yet its vacuum step lies 0.26 ± 0.05 V from that of the stack with no layer, for an unknown cause. So the zero of these shifts is unsure by about that much, and those from the blank were mostly more negative than the measured ones.", "threshold_shift_of_all_cells_V": {"mean": -0.721, "standard_error": 0.079, "cells": 128, "mean_from_the_stack_with_no_layer": -0.456}, "r2SCAN": {"vacuum_step_hafnia_less_silica_eV": 0.155, "slab_gap_eV": 3.772, "highest_filled_state_shares": {"O": 0.92, "Si": 0.0, "Hf": 0.03, "Ac": 0.04, "Sr": 0.0}, "lowest_empty_state_shares": {"O": 0.62, "Si": 0.36, "Hf": 0.0, "Ac": 0.01, "Sr": 0.01}, "threshold_shift_V": -1.421, "largest_force_left_eV_per_angstrom": 0.116, "dopants": {"Ac": {"effective_coordination_number": 5.8, "oxygen_bond_angstrom": 2.539, "share_of_its_oxygens_on_Si": 0.61, "share_of_its_oxygens_on_Hf": 0.55}, "Sr": {"effective_coordination_number": 5.54, "oxygen_bond_angstrom": 2.497, "share_of_its_oxygens_on_Si": 0.75, "share_of_its_oxygens_on_Hf": 0.42}}, "Si_O_Si_bridges": 38, "oxygens_on_one_Si": 20, "O_O_bonds": 0}, "structure_from_the_learned_potentials": {"cell_angstrom": [10.5, 10.5, 30.0], "elements": "O O Si O O O O O O Si Si O Si Si Si O O O Si O O O Si O O O Si Si O O Si O O O Si O Si O O Si O O O O O Si O Si O Si Si O O Si Si Si O O O O O Si O O O O Si Si O O O O Hf O O Hf Hf O O Hf O O O Hf O O O O O O O O O Hf O O O Hf Hf O O Hf O Hf O O Hf O Hf O Hf O O O Hf O Hf Hf O O O O O Hf Hf O Hf Hf Hf Hf O O O O O O Hf O O O O Hf O O Ac Ac O O Ac Ac O O O Ac O O Sr O Sr O O O Ac", "tags": "0111101110000010111110111110000101101110001000100110001101101110110101012112212111112221121122221122211112222121211112222211211211111122112222221111111111111111111", "positions_angstrom": [[4.499, 5.243, 8.196], [1.612, 2.493, 10.155], [6.399, 3.507, 11.451], [10.364, 7.038, 15.681], [5.664, 3.94, 14.59], [5.368, 9.921, 8.026], [9.348, 4.714, 14.659], [9.048, 2.086, 15.228], [10.088, 9.07, 12.955], [0.792, 3.009, 8.847], [7.914, 2.068, 6.572], [8.447, 5.785, 8.706], [2.76, 0.124, 5.832], [0.438, 2.083, 6.062], [7.966, 6.43, 10.103], [2.792, 8.955, 5.418], [1.866, 9.448, 11.794], [8.487, 7.817, 10.622], [5.913, 5.313, 13.777], [0.081, 7.518, 18.485], [8.819, 5.326, 11.085], [0.823, 3.657, 5.677], [4.247, 6.055, 17.207], [4.368, 5.785, 13.364], [10.438, 3.527, 11.941], [7.895, 2.883, 11.214], [5.701, 0.775, 11.685], [3.788, 9.513, 8.22], [1.086, 4.467, 8.128], [6.609, 2.054, 5.567], [2.963, 7.455, 6.249], [5.557, 2.334, 12.202], [4.731, 3.863, 5.942], [6.566, 4.812, 12.361], [5.058, 5.372, 9.72], [4.02, 1.155, 5.413], [1.157, 2.404, 11.771], [9.41, 9.085, 16.99], [3.846, 5.778, 10.726], [8.201, 5.135, 7.249], [9.337, 1.757, 5.819], [6.716, 5.608, 6.68], [4.277, 0.073, 11.981], [8.079, 3.522, 7.276], [2.84, 0.066, 7.451], [6.01, 0.874, 8.442], [6.32, 6.371, 9.999], [5.057, 2.26, 6.1], [9.622, 5.495, 6.478], [9.234, 3.757, 10.882], [9.713, 3.507, 15.698], [3.342, 8.028, 7.726], [1.396, 0.926, 5.372], [5.08, 5.308, 6.667], [3.399, 9.354, 11.38], [0.158, 8.028, 16.897], [7.493, 1.018, 7.763], [6.115, 0.846, 10.078], [3.949, 8.012, 12.128], [1.676, 6.366, 6.266], [5.641, 3.884, 10.084], [3.451, 6.435, 12.169], [9.768, 3.214, 9.465], [4.261, 6.503, 5.869], [3.521, 9.45, 9.8], [6.792, 6.458, 14.443], [0.707, 5.04, 6.616], [0.861, 10.061, 12.933], [0.707, 1.94, 7.644], [2.336, 2.701, 12.742], [5.08, 1.998, 7.713], [1.927, 6.284, 12.629], [9.049, 4.761, 23.089], [5.584, 0.147, 20.996], [7.343, 10.204, 18.96], [3.798, 2.174, 24.195], [7.298, 2.175, 24.197], [6.861, 0.159, 12.578], [5.546, 6.123, 24.57], [2.041, 9.215, 18.954], [2.034, 10.168, 20.897], [3.954, 9.905, 19.147], [4.516, 7.642, 17.452], [8.999, 8.961, 19.151], [0.294, 8.897, 22.813], [9.05, 3.318, 24.619], [3.797, 8.896, 22.81], [3.914, 5.318, 18.692], [9.11, 2.265, 20.871], [3.801, 6.175, 22.611], [4.204, 1.054, 15.202], [9.049, 7.501, 20.564], [7.292, 8.895, 22.812], [9.042, 10.009, 23.096], [7.295, 6.176, 22.611], [9.043, 0.875, 24.569], [2.066, 5.126, 20.927], [0.315, 6.309, 20.395], [5.545, 10.013, 23.099], [7.302, 3.646, 22.803], [2.046, 3.316, 24.613], [0.265, 1.141, 20.472], [6.169, 2.307, 17.051], [5.692, 3.702, 18.372], [8.975, 5.011, 20.952], [0.298, 6.177, 22.61], [5.55, 4.763, 23.088], [5.546, 0.878, 24.576], [0.294, 7.42, 24.199], [9.032, 10.207, 20.914], [3.796, 7.421, 24.199], [7.088, 2.656, 19.468], [9.041, 8.564, 24.624], [5.54, 5.061, 20.93], [8.962, 3.65, 19.316], [2.219, 7.505, 20.002], [7.237, 6.35, 20.423], [0.296, 2.173, 24.193], [2.045, 6.121, 24.566], [3.8, 3.645, 22.801], [2.046, 0.874, 24.566], [0.293, 0.926, 22.61], [5.416, 7.57, 20.234], [7.408, 1.017, 20.549], [7.292, 7.42, 24.2], [3.787, 3.212, 16.964], [4.295, 1.23, 17.226], [2.045, 10.008, 23.094], [5.725, 8.926, 18.624], [3.833, 6.249, 20.546], [10.373, 2.222, 18.72], [7.355, 5.051, 18.881], [4.436, 2.262, 19.231], [7.401, 7.664, 18.567], [3.803, 0.926, 22.612], [2.045, 8.564, 24.622], [3.685, 0.941, 20.558], [2.012, 2.173, 20.502], [7.293, 0.926, 22.613], [0.298, 3.646, 22.799], [5.543, 8.567, 24.628], [2.049, 4.76, 23.088], [9.046, 6.123, 24.568], [5.548, 3.32, 24.614], [3.592, 9.107, 15.285], [7.939, 6.127, 16.56], [5.666, 5.296, 16.948], [1.591, 10.205, 14.351], [10.134, 6.545, 13.26], [6.692, 1.786, 14.804], [0.375, 0.964, 12.123], [8.928, 3.944, 17.093], [3.123, 5.897, 16.094], [3.056, 3.722, 14.761], [5.353, 9.962, 16.879], [0.07, 4.963, 19.013], [8.712, 10.06, 11.19], [2.405, 0.741, 17.651], [0.236, 0.708, 16.505], [0.251, 10.12, 19.041], [0.818, 3.268, 15.966], [1.653, 8.732, 16.892], [1.929, 3.55, 18.489]]}, "structure_after_r2SCAN": {"cell_angstrom": [10.5, 10.5, 30.0], "elements": "O O Si O O O O O O Si Si O Si Si Si O O O Si O O O Si O O O Si Si O O Si O O O Si O Si O O Si O O O O O Si O Si O Si Si O O Si Si Si O O O O O Si O O O O Si Si O O O O Hf O O Hf Hf O O Hf O O O Hf O O O O O O O O O Hf O O O Hf Hf O O Hf O Hf O O Hf O Hf O Hf O O O Hf O Hf Hf O O O O O Hf Hf O Hf Hf Hf Hf O O O O O O Hf O O O O Hf O O Ac Ac O O Ac Ac O O O Ac O O Sr O Sr O O O Ac", "tags": "0111101110000010111110111110000101101110001000100110001101101110110101012112212111112221121122221122211112222121211112222211211211111122112222221111111111111111111", "positions_angstrom": [[4.499, 5.243, 8.196], [1.691, 2.553, 10.094], [6.448, 3.498, 11.406], [10.345, 7.5, 15.533], [5.788, 4.003, 14.508], [5.368, 9.921, 8.026], [9.387, 5.032, 14.572], [9.046, 2.406, 15.185], [10.045, 9.252, 12.807], [0.792, 3.009, 8.847], [7.914, 2.068, 6.572], [8.447, 5.785, 8.706], [2.76, 0.124, 5.832], [0.438, 2.083, 6.062], [7.961, 6.44, 10.101], [2.792, 8.955, 5.418], [1.992, 9.442, 12.03], [8.488, 7.835, 10.595], [6.012, 5.368, 13.688], [-0.107, 7.906, 18.3], [8.832, 5.341, 11.056], [0.823, 3.657, 5.677], [4.202, 6.484, 17.016], [4.456, 5.852, 13.311], [10.524, 3.599, 11.901], [7.958, 2.878, 11.24], [5.75, 0.79, 11.688], [3.788, 9.513, 8.22], [1.086, 4.467, 8.128], [6.609, 2.054, 5.567], [2.963, 7.455, 6.249], [5.565, 2.352, 12.136], [4.731, 3.863, 5.942], [6.555, 4.854, 12.225], [5.111, 5.322, 9.705], [4.02, 1.155, 5.413], [1.244, 2.486, 11.706], [9.375, 9.587, 16.832], [3.886, 5.621, 10.711], [8.201, 5.135, 7.249], [9.337, 1.757, 5.819], [6.716, 5.608, 6.68], [4.36, 0.029, 11.993], [8.079, 3.522, 7.276], [2.84, 0.066, 7.451], [6.01, 0.874, 8.442], [6.318, 6.394, 9.945], [5.057, 2.26, 6.1], [9.622, 5.495, 6.478], [9.276, 3.778, 10.896], [9.686, 3.846, 15.636], [3.342, 8.028, 7.726], [1.396, 0.926, 5.372], [5.08, 5.308, 6.667], [3.436, 9.358, 11.366], [0.098, 8.486, 16.763], [7.493, 1.018, 7.763], [6.133, 0.832, 10.062], [4.048, 7.953, 11.864], [1.676, 6.366, 6.266], [5.787, 3.851, 9.972], [3.519, 6.412, 12.096], [9.78, 3.203, 9.468], [4.261, 6.503, 5.869], [3.414, 9.556, 9.78], [6.91, 6.566, 14.217], [0.707, 5.04, 6.616], [0.819, 10.223, 12.893], [0.707, 1.94, 7.644], [2.435, 2.743, 12.665], [5.08, 1.998, 7.713], [2.003, 6.285, 12.567], [8.993, 5.332, 22.953], [5.522, 0.703, 20.904], [7.265, 10.662, 18.832], [3.742, 2.746, 24.058], [7.242, 2.746, 24.06], [6.932, 0.202, 12.557], [5.49, 6.695, 24.433], [2.072, 9.797, 18.832], [2.047, 10.667, 20.756], [4.059, 10.47, 18.921], [4.473, 8.09, 17.209], [8.947, 9.444, 19.001], [0.238, 9.469, 22.677], [8.994, 3.89, 24.482], [3.741, 9.468, 22.674], [3.886, 5.824, 18.533], [9.052, 2.768, 20.763], [3.745, 6.746, 22.474], [3.893, 1.402, 15.22], [8.988, 8.02, 20.432], [7.236, 9.467, 22.675], [8.986, 10.581, 22.96], [7.239, 6.748, 22.474], [8.987, 1.446, 24.432], [2.013, 5.677, 20.797], [0.248, 6.816, 20.22], [5.489, 10.584, 22.963], [7.246, 4.218, 22.666], [1.99, 3.888, 24.476], [0.205, 1.633, 20.334], [6.098, 2.582, 17.013], [5.646, 4.13, 18.178], [8.901, 5.538, 20.815], [0.242, 6.749, 22.473], [5.494, 5.334, 22.951], [5.49, 1.45, 24.439], [0.238, 7.991, 24.063], [8.973, 10.724, 20.774], [3.74, 7.992, 24.063], [7.044, 3.126, 19.325], [8.985, 9.136, 24.487], [5.486, 5.616, 20.819], [8.908, 4.119, 19.2], [2.167, 8.015, 19.783], [7.179, 6.836, 20.252], [0.24, 2.745, 24.057], [1.989, 6.692, 24.429], [3.744, 4.216, 22.664], [1.99, 1.446, 24.43], [0.237, 1.498, 22.473], [5.347, 8.08, 20.014], [7.346, 1.505, 20.407], [7.236, 7.992, 24.064], [3.803, 3.603, 16.894], [4.236, 1.605, 17.17], [1.989, 10.58, 22.958], [5.717, 9.344, 18.359], [3.775, 6.769, 20.384], [10.314, 2.672, 18.616], [7.294, 5.519, 18.736], [4.379, 2.855, 19.196], [7.373, 8.115, 18.39], [3.747, 1.498, 22.476], [1.989, 9.135, 24.486], [3.644, 1.496, 20.428], [1.935, 2.68, 20.459], [7.237, 1.498, 22.476], [0.242, 4.218, 22.662], [5.487, 9.139, 24.492], [1.993, 5.332, 22.951], [8.99, 6.694, 24.431], [5.492, 3.892, 24.478], [3.481, 9.431, 15.137], [7.982, 6.526, 16.414], [5.615, 5.72, 16.743], [1.387, 10.505, 14.352], [10.153, 6.743, 13.116], [6.754, 1.791, 14.892], [0.452, 1.037, 11.931], [8.857, 4.315, 16.992], [3.063, 6.3, 15.927], [3.059, 3.976, 14.652], [5.432, 10.389, 16.586], [0.016, 5.418, 18.905], [8.707, 10.133, 11.063], [2.32, 1.273, 17.82], [0.296, 1.139, 16.436], [0.216, 10.534, 18.952], [0.791, 3.62, 15.916], [1.602, 9.193, 16.835], [1.924, 4.019, 18.411]]}, "run_times": ["melt and quench of 2 cells with the learned potential PET-MAD, 64 runs (163 atoms): 2,123 to 6,211 s each on 4 vCPUs (AMD EPYC, Intel Xeon).", "r²SCAN relaxation, 128 runs (163 atoms): 343 to 2,501 s each on 16 vCPUs (AMD EPYC, Intel Xeon).", "HSE06 single point, 4 runs (163 atoms): 776 to 2,224 s each on 16 vCPUs (AMD EPYC, Intel Xeon)."]}